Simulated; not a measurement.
{"formula": "ScOs2", "space_group": "P6_3/mmc", "property": "plasma frequency and Fermi velocity", "method": {"name": "r²SCAN", "program": "The DFT code and BoltzTraP2 26.3.1", "known_error": "In our tests on 28 metals, its plasma frequencies missed the measured ones by 13% in the median and were mostly too high, most of all in the magnets Fe and FeSn, at 1.7 and 2.6 times the measured."}, "notes": ["BoltzTraP2 interpolated the bands from 105 irreducible k-points. The sums over the Fermi surface are at 300 K, without spin–orbit coupling. The plasma frequency is Drude's, unscreened. All electrons are taken to have one mean free path λ, which isn't calculated. Correlations that make electrons heavier are left out."], "caution": "The crystal's structure or ground state is in some doubt; see the notes after the results.", "values": {"plasma_frequency_eV": 4.05, "rms_fermi_velocity_1e5_m_per_s": 3.49, "resistivity_times_mean_free_path_1e-16_ohm_m2": 11.0, "lowest_plasma_frequency_eV": 3.12, "highest_plasma_frequency_eV": 5.46, "resistivity_times_mean_free_path_along_best_axis_1e-16_ohm_m2": 6.22, "resistivity_times_mean_free_path_along_worst_axis_1e-16_ohm_m2": 17.9}, "structure": {"cell": {"a": 5.185, "c": 8.512}, "sites": [["Sc", "4f", "1/3", "2/3", 0.0671], ["Os", "2a", 0, 0, 0], ["Os", "6h", 0.8265, 0.653, 0.25]], "relaxed_in": "r²SCAN", "starting_structure": "a calculated one from the Materials Project"}, "ground_state": {"method": "r²SCAN", "program": "dft", "energy_above_hull_meV_per_atom": 0, "magnetic_order": "none"}, "notes_on_the_results": {"notes": ["The plasma frequency is 3.12 eV in the ab plane and 5.46 along c, with a root mean square of 4.05. On their own k-mesh, these sums have 0.85 states per eV and atom at the Fermi level.", "The resistivity times λ is 17.9 × 10⁻¹⁶ Ω m² in the ab plane and 6.22 along c, with a harmonic mean of 11.0.", "The remaining notes are on the crystal's structure and ground state.", "Learned potentials relaxed some other structures of this formula and put them higher, and DFT didn't calculate them, so one may still be lower."]}, "run_times": {"this_property": ["r²SCAN single point with band energies (12 atoms, 320 k-points, bands at 48 k-points): 18 s on 4 vCPUs (AMD EPYC).", "r²SCAN single point with band energies, 2 runs (12 atoms, 320 k-points): 7 s (bands at 105 k-points) and 67 s (bands at 320 k-points) on 16 vCPUs (AMD EPYC).", "BoltzTraP2, band interpolation and Boltzmann transport, 2 runs (12 atoms, 15 bands): 4 s (48 irreducible k-points) and 4 s (105 irreducible k-points) on 4 vCPUs (AMD EPYC).", "Together these used 21 vCPU-minutes."]}}